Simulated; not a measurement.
{"formula": "HgAs2", "space_group": "P-3m1", "property": "orbital make-up of the electronic states", "method": {"name": "r²SCAN+rVV10, with Löwdin's projections of the states", "program": "our DFT code", "known_error": "In our tests on 61 crystals, our DFT code and VASP agreed within 0.05 eV on a centre and 1 point on a share nine times in ten, but another choice of orbitals often changes a share by 10 to 60% of itself, and typically moves a centre by 0.1 eV, or by 0.3 for an early metal's d and 0.7 for a metal's p."}, "notes": ["Our DFT code projects the states on free atoms' orbitals, made orthogonal by Löwdin's method, and our own script averages over energy, so counts and shares are approximate.", "A shell's centre is the mean energy of the middle 80% of its filled states, over all its element's atoms, and its marks are the means around their 10% and 90% points. Its count includes its share of the bonds, so a formally empty shell has one too.", "Energies are from the valence-band top, and states are counted down to −17 eV. A shell may have gaps between its marks, so its centre is a mean and needn't be a level. Weight in a distant band can pull a mark far out, and the centre too.", "The shares of the highest filled and the lowest empty state are means over any states that are degenerate with them. Those within 0.3 eV can differ, since a flatter band nearby can outweigh that state.", "The rest of the states lies in shells that aren't named, such as most elements' outer s, or in no orbital, as between the atoms. At the lowest empty state it is so large that the named shells are a poor description. Most metals' empty p shells aren't projected on, so their neighbours' counts and shares take in part of that weight.", "These states are calculated without spin–orbit coupling, which would split Hg 5d.", "The remaining notes are on the crystal's structure and ground state.", "With spin–orbit coupling a gap in r²SCAN+rVV10 is usually too narrow, so it needn't be nearer the real one than the gap without."], "caution": "The crystal's structure or ground state is in some doubt; see the notes after the results.", "structure": {"cell": {"a": 3.551, "c": 7.384}, "sites": [["Hg", "1a", 0, 0, 0], ["As", "2d", "1/3", "2/3", 0.4067]], "relaxed_in": "r²SCAN+rVV10", "starting_structure": "a calculated one from the Alexandria database"}, "values": {"filled_shells": {"Hg 5d": {"electrons_per_atom": 10.0, "centre_eV": -6.21, "lower_mark_eV": -6.5, "upper_mark_eV": -5.9}, "As 4s": {"electrons_per_atom": 1.8, "centre_eV": -10.81, "lower_mark_eV": -14.5, "upper_mark_eV": -4.3}, "As 4p": {"electrons_per_atom": 3.2, "centre_eV": -3.87, "lower_mark_eV": -9.6, "upper_mark_eV": -1.4}}, "shares_within_0.3_eV_of_the_valence_band_top_percent": {"As 4p": 67, "As 4s": 14, "Hg 5d": 1, "the rest": 19}, "shares_within_0.3_eV_of_the_conduction_band_bottom_percent": {"As 4p": 58, "As 4s": 4, "the rest": 38}, "shares_of_the_highest_filled_state_percent": {"As 4p": 66, "As 4s": 13, "Hg 5d": 1, "the rest": 20}, "shares_of_the_lowest_empty_state_percent": {"As 4p": 48, "As 4s": 2, "the rest": 50}}, "ground_state": {"method": "r²SCAN+rVV10", "program": "our DFT code", "energy_above_hull_meV_per_atom": 38, "magnetic_order": "none"}, "notes_on_the_results": {"notes": ["The remaining notes are on the crystal's structure and ground state.", "In r²SCAN+rVV10, a gap as narrow as this crystal's is often half the real one, or less."]}, "run_times": {"this_property": ["Our DFT code, r²SCAN+rVV10 single point with density of states (3 atoms, 400 k-points, 2,592-point k-mesh for the density of states): 11 s on 4 vCPUs (AMD EPYC)."]}}